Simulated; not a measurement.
{"formula": "VCrB", "space_group": "Cmcm", "property": "magnetic ordering temperature, exchange couplings and magnons", "method": {"name": "r²SCAN linear response, with a classical Monte Carlo", "program": "The DFT code and UppASD 6.0.2"}, "notes": ["The spins are turned slightly, with all the electrons free to relax, and the energy is mapped on E = −Σ J e·e over pairs of unit vectors, so a positive J favours parallel spins.", "The Curie–Weiss temperature is much rougher than an ordering temperature, and can have the wrong sign where couplings compete.", "A coupling's neighbours are the number of such pairs that an atom of its first site has, on average.", "The remaining notes are on the crystal's structure and ground state.", "r²SCAN puts the magnetic metals Cr, Fe and Co too low in energy beside many of their compounds, so one that has been made can seem unstable, most of all where that element is among its competing phases.", "r²SCAN can give a metal moments that are too large, or that the real one lacks, and can choose the wrong order."], "caution": "Some of these results are doubtful; see the notes after them.", "values": {"neel_temperature_K": 1570, "mean_field_temperature_K": 2560, "curie_weiss_temperature_K": -3830, "model_keeps_the_order": true, "magnon_bandwidth_meV": 948, "fastest_magnon_speed_km_per_s": 260, "slowest_magnon_speed_km_per_s": 120, "mean_spins_with_what_they_induce_μB": {"V": 0.63, "Cr": 1.75}, "chief_couplings": [{"pair": "Cr–Cr", "distance_Å": 2.51, "neighbours": 4, "spins": "opposed", "J_meV": -155.8}, {"pair": "Cr–Cr", "distance_Å": 2.96, "neighbours": 2, "spins": "parallel", "J_meV": -11.9}, {"pair": "Cr–Cr", "distance_Å": 4.21, "neighbours": 4, "spins": "parallel", "J_meV": -17.1}, {"pair": "V–Cr", "distance_Å": 2.63, "neighbours": 4, "spins": "opposed", "J_meV": -58.0}, {"pair": "V–Cr", "distance_Å": 2.95, "neighbours": 1, "spins": "parallel", "J_meV": -8.2}, {"pair": "V–Cr", "distance_Å": 4.18, "neighbours": 2, "spins": "parallel", "J_meV": -7.6}, {"pair": "V–Cr", "distance_Å": 4.2, "neighbours": 2, "spins": "parallel", "J_meV": -7.1}, {"pair": "V–V", "distance_Å": 2.81, "neighbours": 2, "spins": "opposed", "J_meV": -10.8}, {"pair": "V–V", "distance_Å": 2.96, "neighbours": 2, "spins": "parallel", "J_meV": 0.5}]}, "structure": {"cell": {"a": 2.988, "b": 13.842, "c": 2.959}, "sites": [["V", "4c", 0, 0.0862, 0.25], ["Cr", "4c", 0, 0.2994, 0.25], ["B", "4c", 0, 0.4652, 0.25]], "relaxed_in": "r²SCAN", "starting_structure": "a calculated one from the Alexandria database"}, "ground_state": {"method": "r²SCAN", "program": "dft", "energy_above_hull_meV_per_atom": 81, "magnetic_order": "antiferromagnetic"}, "notes_on_the_results": {"notes": ["The state that began with all its spins parallel has lost its moments, and lies 55 meV per spin above this order in r²SCAN, which is far less than parallel spins do in the model. So its spins don't follow the model, and none of these values can be relied on.", "In this calculation it is a metal.", "All of one atom's couplings add up to: V +232, Cr +797 meV. In such a sum each counts as positive where it favours this order. The model fades them out between 12 and 24 Å, and each sum is of the faded ones, though the chief couplings are given whole. In the model, parallel spins lie 652 meV per spin above this order, with the structure held.", "In the model this order is stable against every small turn, so no spiral, canting or other order lies lower.", "Pairs with the small moments of V carry 48% of the couplings. Such moments change their size as they turn, which the model leaves out, so the temperatures are rough.", "The magnons are from linear spin-wave theory without anisotropy. The higher magnons would be broadened by the electrons' spin flips.", "The response is on a k-mesh of 1,568 points, with a smearing of 0.1 eV.", "A metal's distant couplings converge slowly. In our test on 142 metals of up to 16 atoms, by the force theorem, a k-mesh 1.5 times as fine, with the couplings faded out by 36 Å, changed the mean-field temperature by a median 1%. It changed those stiffnesses and magnon speeds that we would give as values by a median 3%, and one in ten by over 14%, and it reversed the order's stability against small turns in 9 of the metals."]}, "run_times": {"this_property": ["r²SCAN single point (6 atoms, 270 k-points, spin-polarised, light settings): 17 s on 4 vCPUs (Intel Xeon).", "r²SCAN single point with exchange couplings (6 atoms, 1,568 k-points, spin-polarised): 8.9 min on 8 vCPUs (Intel Xeon).", "UppASD, classical Heisenberg Monte Carlo temperature scan with the model's ground state and spin waves (4 spins and 7,576 couplings per cell, supercells of some thousands of spins): 18 min on 4 vCPUs (AMD EPYC).", "Together these used 2.4 vCPU-hours."]}}